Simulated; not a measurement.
{"material": "amorphous SiO₂/largely crystalline HfO₂ with an oxide layer of 50% Lu and 50% Tl", "family": "dipole layers between amorphous silica and largely crystalline hafnia", "design": {"dopant": "Tl", "codopant": "Lu", "share": 50}, "added_cations_1e14_per_cm2": {"Lu": 3.63, "Tl": 3.63}, "method": "Learned potentials made this structure. NEP89 quenched the two films, and PET-MAD relaxed them, and then, with every mass set to 25 u, melted the middle of the stack at 5000 K, held it at 3200 K for 4.5 ps, cooled it to 1400 K in 9 ps and then to 100 K, and relaxed it. r²SCAN at 500 eV (PAW, Γ point, dipole correction) then relaxed it for up to 12 steps, towards 0.12 eV/Å. Atoms tagged 0 stayed where the potentials put them, and those tagged 2 moved as one body. The undoped stacks' and crystalline oxides' values were calculated beforehand in the DFT code, with the same PAW files. A threshold shift is the vacuum step of a blank, which is the same stack with a layer of HfO₂, less this stack's.", "check_against_measurements": "This method missed its check: for six elements, differences between mean shifts were 0.32 V off, where 0.25 was allowed and predicting no change gives 0.44. That supports a large change's direction, and not its size. The other quantities are unchecked. No measured shift was compared for Lu. No measured shift was compared for Tl.", "limits": "There is no silicon channel, gate metal or fixed charge, and the layer was put at the interface by hand. The potentials have no explicit long-range electrostatics. PET-MAD's energies favour large dipoles more than r²SCAN's do, so it probably exaggerates differences between layers. The slab's free faces can set its gap. The melt's height is fixed by an assumed volume for each oxide, which the added thickness mostly repeats.", "note": "This is one small glass. Its step scatters from glass to glass by 0.6 to 1.2 V, depending on the layer, so only the mean of many is a prediction. A state's shares are as the DFT code divides it among the atoms, and another division would give other shares.", "zero_of_the_shifts": "The blank only adds HfO₂ to HfO₂, which should shift nothing, yet its vacuum step lies 0.26 ± 0.05 V from that of the stack with no layer, for an unknown cause. So the zero of these shifts is unsure by about that much, and those from the blank were mostly more negative than the measured ones.", "threshold_shift_of_all_cells_V": {"mean": -0.734, "standard_error": 0.084, "cells": 125, "mean_from_the_stack_with_no_layer": -0.454}, "r2SCAN": {"vacuum_step_hafnia_less_silica_eV": -1.423, "slab_gap_eV": 3.585, "highest_filled_state_shares": {"Si": 0.05, "O": 0.84, "Hf": 0.0, "Lu": 0.0, "Tl": 0.1}, "lowest_empty_state_shares": {"Si": 0.01, "O": 0.39, "Hf": 0.23, "Lu": 0.02, "Tl": 0.35}, "threshold_shift_V": -0.418, "largest_force_left_eV_per_angstrom": 0.164, "dopants": {"Lu": {"effective_coordination_number": 5.01, "oxygen_bond_angstrom": 2.19, "share_of_its_oxygens_on_Si": 0.4, "share_of_its_oxygens_on_Hf": 0.53}, "Tl": {"effective_coordination_number": 4.52, "oxygen_bond_angstrom": 2.701, "share_of_its_oxygens_on_Si": 0.8, "share_of_its_oxygens_on_Hf": 0.2}}, "Si_O_Si_bridges": 42, "oxygens_on_one_Si": 12, "O_O_bonds": 0}, "structure_from_the_learned_potentials": {"cell_angstrom": [10.5, 10.5, 29.0], "elements": "Si O O O O Si Si O O O Si O Si O O Si Si O Si Si O O O O O O O Si O O Si O O O O O O O Si O Si Si O O Si O Si O O O O Si O O O O Si O O O Si O O Si O O Si O O Si Si Si O O O O Hf O O Hf Hf O O O O O Hf O O O O O Hf O O O Hf O O O O O O Hf O O Hf Hf Hf O O O O O Hf O O Hf Hf Hf O O Hf O O Hf O O O O Hf Hf O O Hf O Hf O Hf Hf O Hf Hf O O Lu O Tl O Lu Lu Tl Tl O O O Tl Lu O O", "tags": "1111101001001000110101010100110100111100100110101001001000011110010110111121112112111211121211222122111121221212211111122222212121221122221222221111111111111111", "positions_angstrom": [[8.234, 2.685, 11.988], [7.144, 9.544, 12.19], [3.287, 6.306, 12.655], [0.951, 9.714, 16.603], [10.098, 3.897, 9.487], [1.683, 9.349, 5.988], [9.188, 6.832, 9.77], [3.358, 4.165, 8.584], [4.925, 0.256, 5.745], [8.306, 8.105, 10.279], [9.61, 0.079, 6.172], [5.833, 0.377, 8.212], [3.926, 1.015, 11.269], [0.012, 7.313, 8.864], [5.95, 8.423, 5.416], [5.747, 9.278, 8.482], [8.928, 2.911, 9.743], [2.424, 8.332, 18.208], [7.364, 8.308, 6.26], [6.447, 0.383, 12.762], [2.105, 6.207, 7.831], [10.292, 4.862, 16.031], [8.967, 1.576, 5.994], [2.812, 3.497, 15.9], [4.511, 8.769, 7.537], [5.789, 8.88, 10.028], [7.072, 8.589, 7.843], [4.584, 9.181, 5.943], [7.544, 3.394, 10.675], [3.281, 1.337, 12.746], [1.116, 0.447, 8.293], [3.354, 10.043, 10.916], [8.209, 4.13, 6.684], [3.106, 8.949, 5.265], [6.352, 6.978, 11.782], [1.175, 10.453, 12.405], [5.501, 0.974, 11.574], [1.73, 8.051, 11.242], [8.014, 2.541, 6.916], [8.266, 6.064, 8.585], [6.911, 8.326, 11.11], [0.682, 6.831, 7.46], [0.907, 7.991, 6.381], [8.808, 3.91, 12.875], [2.61, 6.674, 11.269], [1.533, 2.036, 8.278], [1.774, 9.663, 11.091], [8.243, 2.182, 8.488], [1.715, 5.461, 10.489], [2.145, 10.183, 7.3], [6.48, 2.259, 6.508], [2.26, 0.359, 13.606], [10.131, 0.107, 7.73], [10.202, 5.732, 6.804], [3.564, 2.015, 10.013], [7.892, 6.78, 6.091], [8.597, 5.654, 7.035], [3.987, 2.076, 7.318], [8.492, 9.428, 5.852], [9.339, 6.009, 11.181], [2.062, 2.108, 16.308], [3.668, 6.577, 9.943], [7.484, 1.653, 12.985], [5.31, 1.259, 6.949], [0.48, 10.253, 5.294], [9.301, 1.871, 11.039], [3.064, 2.584, 8.516], [1.085, 10.3, 9.775], [3.238, 6.511, 15.694], [2.675, 5.5, 9.151], [5.665, 9.415, 15.361], [9.442, 5.496, 12.764], [2.678, 9.402, 14.143], [3.639, 2.917, 19.861], [1.99, 9.411, 21.921], [7.39, 8.056, 19.764], [7.16, 9.596, 18.413], [0.628, 2.474, 16.941], [8.989, 9.411, 21.92], [2.314, 8.355, 15.805], [1.902, 6.628, 19.472], [3.74, 9.085, 23.734], [3.567, 0.266, 20.023], [2.73, 1.247, 17.613], [0.36, 0.285, 19.934], [1.986, 1.438, 21.72], [0.032, 4.211, 17.968], [0.154, 5.48, 20.01], [1.811, 1.277, 14.886], [5.489, 4.159, 21.92], [5.581, 0.534, 18.203], [8.99, 4.163, 21.923], [3.846, 9.915, 18.18], [7.331, 0.312, 20.091], [3.739, 1.392, 23.674], [0.238, 6.644, 23.685], [3.741, 0.024, 22.203], [7.192, 2.86, 19.984], [7.24, 6.643, 23.679], [1.991, 4.162, 21.918], [9.076, 8.181, 17.791], [4.229, 9.531, 16.213], [0.312, 2.83, 19.599], [5.395, 1.958, 19.601], [0.242, 3.833, 23.733], [5.907, 5.869, 17.913], [5.489, 7.938, 23.31], [0.238, 0.026, 22.204], [5.624, 6.86, 19.613], [7.238, 3.833, 23.735], [5.792, 0.131, 14.221], [0.239, 9.086, 23.733], [8.987, 1.439, 21.723], [7.268, 5.538, 20.115], [7.206, 4.273, 18.508], [5.557, 3.29, 17.957], [8.747, 3.029, 18.03], [8.976, 1.689, 19.59], [9.046, 6.891, 19.573], [8.989, 7.939, 23.311], [8.991, 6.69, 21.726], [3.741, 6.642, 23.682], [5.489, 2.687, 23.309], [5.487, 1.438, 21.724], [0.239, 1.392, 23.676], [2.053, 1.82, 19.674], [7.238, 9.084, 23.734], [1.785, 5.311, 17.998], [5.487, 6.686, 21.726], [8.959, 0.242, 18.129], [8.99, 2.687, 23.309], [1.988, 7.94, 23.314], [3.774, 6.036, 19.996], [5.215, 8.577, 18.719], [0.24, 5.278, 22.211], [5.49, 9.409, 21.918], [3.74, 5.276, 22.209], [7.24, 1.392, 23.681], [0.099, 9.452, 18.337], [7.24, 5.275, 22.208], [1.988, 6.69, 21.729], [1.99, 2.688, 23.306], [7.241, 0.026, 22.207], [3.739, 3.834, 23.734], [0.504, 5.302, 13.108], [9.257, 6.709, 15.933], [5.527, 4.842, 14.943], [1.097, 3.242, 11.526], [0.688, 7.281, 15.38], [4.366, 4.86, 16.684], [1.547, 5.308, 14.94], [7.399, 3.483, 15.208], [9.486, 0.783, 15.566], [0.286, 7.975, 19.717], [8.633, 6.292, 13.917], [8.851, 5.599, 17.982], [6.028, 5.225, 9.762], [5.244, 6.401, 13.554], [5.662, 8.031, 14.605], [6.908, 9.504, 16.393]]}, "structure_after_r2SCAN": {"cell_angstrom": [10.5, 10.5, 29.0], "elements": "Si O O O O Si Si O O O Si O Si O O Si Si O Si Si O O O O O O O Si O O Si O O O O O O O Si O Si Si O O Si O Si O O O O Si O O O O Si O O O Si O O Si O O Si O O Si Si Si O O O O Hf O O Hf Hf O O O O O Hf O O O O O Hf O O O Hf O O O O O O Hf O O Hf Hf Hf O O O O O Hf O O Hf Hf Hf O O Hf O O Hf O O O O Hf Hf O O Hf O Hf O Hf Hf O Hf Hf O O Lu O Tl O Lu Lu Tl Tl O O O Tl Lu O O", "tags": "1111101001001000110101010100110100111100100110101001001000011110010110111121112112111211121211222122111121221212211111122222212121221122221222221111111111111111", "positions_angstrom": [[8.443, 2.84, 11.883], [7.323, 9.618, 12.023], [3.322, 6.331, 12.63], [1.374, 10.113, 16.299], [10.172, 4.008, 9.199], [1.683, 9.349, 5.988], [9.204, 6.823, 9.73], [3.358, 4.165, 8.584], [4.925, 0.256, 5.745], [8.345, 8.1, 10.23], [9.61, 0.079, 6.172], [5.833, 0.377, 8.212], [4.088, 1.078, 11.154], [0.012, 7.313, 8.864], [5.95, 8.423, 5.416], [5.747, 9.278, 8.482], [9.043, 3.034, 9.606], [2.969, 8.741, 17.855], [7.364, 8.308, 6.26], [6.64, 0.49, 12.48], [2.105, 6.207, 7.831], [10.821, 5.228, 15.784], [8.967, 1.576, 5.994], [3.136, 3.896, 15.529], [4.511, 8.769, 7.537], [5.799, 8.88, 10.023], [7.072, 8.589, 7.843], [4.584, 9.181, 5.943], [7.734, 3.569, 10.606], [3.512, 1.567, 12.599], [1.116, 0.447, 8.293], [3.466, 10.108, 10.9], [8.209, 4.13, 6.684], [3.106, 8.949, 5.265], [6.386, 7.031, 11.766], [1.334, 10.65, 12.367], [5.682, 1.053, 11.3], [1.82, 8.138, 11.28], [8.014, 2.541, 6.916], [8.266, 6.064, 8.585], [6.968, 8.343, 11.056], [0.682, 6.831, 7.46], [0.907, 7.991, 6.381], [8.993, 3.987, 12.868], [2.636, 6.719, 11.237], [1.533, 2.036, 8.278], [1.884, 9.749, 11.092], [8.243, 2.182, 8.488], [1.714, 5.517, 10.481], [2.145, 10.183, 7.3], [6.48, 2.259, 6.508], [2.467, 0.654, 13.476], [10.131, 0.107, 7.73], [10.202, 5.732, 6.804], [3.624, 2.053, 9.955], [7.892, 6.78, 6.091], [8.597, 5.654, 7.035], [3.987, 2.076, 7.318], [8.492, 9.428, 5.852], [9.395, 5.979, 11.097], [2.475, 2.509, 16.024], [3.684, 6.592, 9.922], [7.685, 1.716, 12.747], [5.31, 1.259, 6.949], [0.48, 10.253, 5.294], [9.518, 2.058, 10.914], [3.064, 2.584, 8.516], [1.142, 10.305, 9.774], [3.731, 6.902, 15.339], [2.675, 5.5, 9.151], [6.074, 9.666, 15.094], [9.606, 5.553, 12.67], [3.041, 9.757, 13.981], [3.975, 3.475, 19.274], [2.424, 10.022, 21.508], [7.838, 8.624, 19.427], [7.589, 10.139, 18.053], [1.323, 2.895, 17.126], [9.423, 10.022, 21.507], [2.724, 8.688, 15.614], [2.365, 7.185, 19.107], [4.174, 9.695, 23.321], [4.021, 0.872, 19.63], [3.322, 1.612, 17.125], [0.79, 0.858, 19.513], [2.42, 2.049, 21.307], [0.492, 4.771, 17.733], [0.595, 6.064, 19.579], [1.988, 1.677, 14.674], [5.923, 4.77, 21.507], [6.009, 1.07, 17.795], [9.424, 4.773, 21.51], [4.295, 10.406, 17.84], [7.747, 0.888, 19.697], [4.173, 2.002, 23.261], [0.672, 7.255, 23.272], [4.175, 0.634, 21.79], [7.588, 3.427, 19.566], [7.674, 7.253, 23.266], [2.425, 4.773, 21.506], [9.426, 8.735, 17.413], [4.668, 9.761, 15.949], [0.639, 3.438, 19.435], [5.754, 2.484, 19.196], [0.676, 4.444, 23.32], [6.284, 6.37, 17.565], [5.923, 8.549, 22.897], [0.672, 0.636, 21.792], [6.079, 7.408, 19.236], [7.672, 4.444, 23.322], [5.916, 0.308, 13.906], [0.673, 9.697, 23.32], [9.421, 2.05, 21.31], [7.72, 6.1, 19.705], [7.632, 4.82, 18.104], [5.985, 3.782, 17.572], [9.198, 3.598, 17.626], [9.365, 2.282, 19.201], [9.467, 7.47, 19.177], [9.423, 8.55, 22.898], [9.425, 7.301, 21.313], [4.175, 7.253, 23.269], [5.923, 3.298, 22.896], [5.921, 2.048, 21.311], [0.673, 2.003, 23.263], [2.362, 2.376, 19.152], [7.672, 9.695, 23.321], [2.342, 5.797, 17.665], [5.921, 7.296, 21.313], [9.343, 0.832, 17.721], [9.424, 3.298, 22.896], [2.422, 8.55, 22.901], [4.228, 6.568, 19.614], [5.704, 9.134, 18.404], [0.674, 5.888, 21.798], [5.924, 10.02, 21.505], [4.174, 5.887, 21.796], [7.674, 2.002, 23.268], [0.423, 10.024, 17.954], [7.674, 5.885, 21.795], [2.422, 7.301, 21.316], [2.424, 3.298, 22.893], [7.675, 0.636, 21.794], [4.173, 4.444, 23.321], [0.685, 5.387, 12.916], [9.69, 7.056, 15.591], [5.724, 5.024, 14.913], [1.247, 3.266, 11.486], [1.134, 7.634, 15.043], [4.55, 5.277, 16.673], [2.006, 5.67, 14.525], [6.803, 2.986, 15.194], [9.594, 1.093, 15.097], [0.72, 8.541, 19.287], [8.898, 6.497, 13.753], [9.284, 6.141, 17.618], [6.025, 5.273, 9.781], [5.339, 6.613, 13.646], [6.255, 8.225, 14.487], [7.344, 10.051, 16.022]]}, "run_times": ["melt and quench of 2 cells with the learned potential PET-MAD, 64 runs (160 atoms): 1,968 to 5,215 s each on 4 vCPUs (AMD EPYC, Intel Xeon).", "r²SCAN relaxation, 125 runs (160 atoms): 128 to 1,288 s each on 16 vCPUs (AMD EPYC, Intel Xeon).", "HSE06 single point, 4 runs (160 atoms): 514 to 918 s each on 16 vCPUs (AMD EPYC, Intel Xeon)."]}